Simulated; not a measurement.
{"formula": "Y3BiS6", "space_group": "P2_1/m", "property": "infrared spectrum", "method": {"name": "r²SCAN, from the harmonic vibrations at Γ and the Born charges", "program": "dft", "known_error": "In our tests of r²SCAN on 200 measured infrared and Raman lines of 41 crystals, half of the frequencies were within 1.6% and nine in ten within 7%, soft ones worst, but no intensity was compared with a measurement."}, "notes": ["By symmetry, the optical modes are 20Ag + 10Bg, seen in Raman spectra alone; and 9Au + 18Bu, seen in infrared spectra alone.", "Only a few kinds of bond are examined in naming a mode's motion, so it may also stretch others.", "The lines are at their harmonic, transverse frequencies, and a negative one is imaginary. Stability away from Γ wasn't calculated. Intensities are areas, averaged over directions and for a mole of the formula as it's written. A relative one has the largest as 100, and is null where symmetry forbids the line. Brackets give the direction of the field that is absorbed. Only the main shares of the kinetic energy are given.", "The values leave out spin–orbit coupling.", "The remaining notes are on the crystal's structure and ground state.", "Without spin–orbit coupling, the gap in r²SCAN of a compound of Pb, Bi or Po can be far wider than the real one, as it is in PbTe and Bi₂Te₃.", "With spin–orbit coupling a gap in r²SCAN is usually too narrow, so it needn't be nearer the real one than the gap without."], "caution": "Some of these results are doubtful; see the notes after them.", "structure": {"cell": {"a": 11.159, "b": 4.013, "c": 11.349, "beta": 108.99}, "sites": [["Y", "2e", 0.0684, 0.25, 0.1665], ["Y", "2e", 0.3387, 0.25, 0.9179], ["Y", "2e", 0.8288, 0.25, 0.5026], ["Bi", "2e", 0.472, 0.25, 0.3146], ["S", "2e", 0.0188, 0.25, 0.3855], ["S", "2e", 0.1027, 0.25, 0.9366], ["S", "2e", 0.3868, 0.25, 0.5341], ["S", "2e", 0.581, 0.25, 0.9098], ["S", "2e", 0.6949, 0.25, 0.2535], ["S", "2e", 0.7668, 0.25, 0.7218]], "relaxed_in": "r²SCAN", "starting_structure": "a calculated one from the Alexandria database"}, "values": {"infrared_active_lines": 27, "strongest_line_cm-1": 162, "its_intensity_km_per_mol": 1435, "total_intensity_km_per_mol": 6695, "highest_polar_longitudinal_frequency_cm-1": 349, "lines": [{"frequency_cm-1": -9, "symmetry": "Au (∥ b)", "relative_intensity": 11, "raman_active": false, "kinetic_energy": "Bi 64%, Y 22%"}, {"frequency_cm-1": 9, "symmetry": "Bg", "relative_intensity": null, "raman_active": true, "kinetic_energy": "Bi 98%"}, {"frequency_cm-1": 42, "symmetry": "Au (∥ b)", "relative_intensity": 3, "raman_active": false, "kinetic_energy": "Y 64%, S 33%"}, {"frequency_cm-1": 43, "symmetry": "Bu (⊥ b)", "relative_intensity": 14, "raman_active": false, "kinetic_energy": "Bi 59%, Y 26%, S 15%"}, {"frequency_cm-1": 46, "symmetry": "Ag", "relative_intensity": null, "raman_active": true, "kinetic_energy": "Bi 89%"}, {"frequency_cm-1": 67, "symmetry": "Bu (⊥ b)", "relative_intensity": 2, "raman_active": false, "kinetic_energy": "Y 50%, Bi 30%, S 19%"}, {"frequency_cm-1": 73, "symmetry": "Bg", "relative_intensity": null, "raman_active": true, "kinetic_energy": "Y 76%, S 23%"}, {"frequency_cm-1": 75, "symmetry": "Au (∥ b)", "relative_intensity": 0, "raman_active": false, "kinetic_energy": "Y 76%, S 24%"}, {"frequency_cm-1": 79, "symmetry": "Ag", "relative_intensity": null, "raman_active": true, "kinetic_energy": "Bi 58%, Y 34%"}, {"frequency_cm-1": 87, "symmetry": "Ag", "relative_intensity": null, "raman_active": true, "kinetic_energy": "Y 68%, S 23%"}, {"frequency_cm-1": 90, "symmetry": "Bg", "relative_intensity": null, "raman_active": true, "kinetic_energy": "Y 79%, S 21%"}, {"frequency_cm-1": 94, "symmetry": "Bg", "relative_intensity": null, "raman_active": true, "kinetic_energy": "Y 83%, S 17%"}, {"frequency_cm-1": 96, "symmetry": "Ag", "relative_intensity": null, "raman_active": true, "kinetic_energy": "Y 67%, S 21%"}, {"frequency_cm-1": 101, "symmetry": "Bu (⊥ b)", "relative_intensity": 3, "raman_active": false, "kinetic_energy": "Y 64%, S 25%"}, {"frequency_cm-1": 106, "symmetry": "Bu (⊥ b)", "relative_intensity": 6, "raman_active": false, "kinetic_energy": "Y 47%, S 33%, Bi 19%"}, {"frequency_cm-1": 123, "symmetry": "Ag", "relative_intensity": null, "raman_active": true, "kinetic_energy": "Y 61%, S 23%, Bi 16%"}, {"frequency_cm-1": 139, "symmetry": "Bu (⊥ b)", "relative_intensity": 12, "raman_active": false, "kinetic_energy": "Y 59%, S 39%"}, {"frequency_cm-1": 148, "symmetry": "Ag", "relative_intensity": null, "raman_active": true, "kinetic_energy": "Y 75%, S 23%"}, {"frequency_cm-1": 150, "symmetry": "Ag", "relative_intensity": null, "raman_active": true, "kinetic_energy": "Y 70%, S 25%"}, {"frequency_cm-1": 158, "symmetry": "Bu (⊥ b)", "relative_intensity": 0, "raman_active": false, "kinetic_energy": "Y 73%, S 26%"}, {"frequency_cm-1": 162, "symmetry": "Au (∥ b)", "relative_intensity": 100, "raman_active": false, "kinetic_energy": "S 81%, Y 18%", "motion": "stretches Y–S and Bi–S"}, {"frequency_cm-1": 166, "symmetry": "Bu (⊥ b)", "relative_intensity": 57, "raman_active": false, "kinetic_energy": "S 79%, Y 17%", "motion": "stretches Bi–S and Y–S"}, {"frequency_cm-1": 179, "symmetry": "Ag", "relative_intensity": null, "raman_active": true, "kinetic_energy": "S 58%, Y 42%"}, {"frequency_cm-1": 192, "symmetry": "Bu (⊥ b)", "relative_intensity": 59, "raman_active": false, "kinetic_energy": "S 68%, Y 30%", "motion": "stretches Y–S"}, {"frequency_cm-1": 195, "symmetry": "Au (∥ b)", "relative_intensity": 24, "raman_active": false, "kinetic_energy": "S 82%, Y 18%", "motion": "stretches Y–S"}, {"frequency_cm-1": 195, "symmetry": "Bg", "relative_intensity": null, "raman_active": true, "kinetic_energy": "S 98%"}, {"frequency_cm-1": 198, "symmetry": "Ag", "relative_intensity": null, "raman_active": true, "kinetic_energy": "S 64%, Y 33%", "motion": "stretches Bi–S"}, {"frequency_cm-1": 203, "symmetry": "Au (∥ b)", "relative_intensity": 0, "raman_active": false, "kinetic_energy": "S 72%, Y 28%", "motion": "stretches Y–S"}, {"frequency_cm-1": 205, "symmetry": "Bg", "relative_intensity": null, "raman_active": true, "kinetic_energy": "S 86%", "motion": "stretches Y–S"}, {"frequency_cm-1": 210, "symmetry": "Ag", "relative_intensity": null, "raman_active": true, "kinetic_energy": "S 88%", "motion": "stretches Y–S"}, {"frequency_cm-1": 210, "symmetry": "Bu (⊥ b)", "relative_intensity": 47, "raman_active": false, "kinetic_energy": "S 77%, Y 22%", "motion": "stretches Y–S"}, {"frequency_cm-1": 214, "symmetry": "Bg", "relative_intensity": null, "raman_active": true, "kinetic_energy": "S 90%", "motion": "stretches Y–S"}, {"frequency_cm-1": 215, "symmetry": "Bu (⊥ b)", "relative_intensity": 15, "raman_active": false, "kinetic_energy": "S 85%"}, {"frequency_cm-1": 216, "symmetry": "Ag", "relative_intensity": null, "raman_active": true, "kinetic_energy": "S 79%, Y 21%", "motion": "stretches Y–S"}, {"frequency_cm-1": 218, "symmetry": "Au (∥ b)", "relative_intensity": 1, "raman_active": false, "kinetic_energy": "S 95%", "motion": "stretches Y–S"}, {"frequency_cm-1": 222, "symmetry": "Ag", "relative_intensity": null, "raman_active": true, "kinetic_energy": "S 82%, Y 18%", "motion": "stretches Y–S"}, {"frequency_cm-1": 223, "symmetry": "Au (∥ b)", "relative_intensity": 14, "raman_active": false, "kinetic_energy": "S 90%", "motion": "stretches Y–S"}, {"frequency_cm-1": 224, "symmetry": "Bg", "relative_intensity": null, "raman_active": true, "kinetic_energy": "S 86%", "motion": "stretches Y–S"}, {"frequency_cm-1": 228, "symmetry": "Bu (⊥ b)", "relative_intensity": 19, "raman_active": false, "kinetic_energy": "S 71%, Y 28%", "motion": "stretches Y–S"}, {"frequency_cm-1": 228, "symmetry": "Bg", "relative_intensity": null, "raman_active": true, "kinetic_energy": "S 93%", "motion": "stretches Y–S and Bi–S"}, {"frequency_cm-1": 228, "symmetry": "Ag", "relative_intensity": null, "raman_active": true, "kinetic_energy": "S 86%", "motion": "stretches Bi–S and Y–S"}, {"frequency_cm-1": 233, "symmetry": "Bu (⊥ b)", "relative_intensity": 16, "raman_active": false, "kinetic_energy": "S 83%, Y 16%", "motion": "stretches Y–S"}, {"frequency_cm-1": 241, "symmetry": "Ag", "relative_intensity": null, "raman_active": true, "kinetic_energy": "S 94%"}, {"frequency_cm-1": 246, "symmetry": "Ag", "relative_intensity": null, "raman_active": true, "kinetic_energy": "S 84%, Y 16%"}, {"frequency_cm-1": 246, "symmetry": "Au (∥ b)", "relative_intensity": 15, "raman_active": false, "kinetic_energy": "S 79%, Y 21%", "motion": "stretches Y–S"}, {"frequency_cm-1": 248, "symmetry": "Bu (⊥ b)", "relative_intensity": 13, "raman_active": false, "kinetic_energy": "S 81%, Y 19%", "motion": "stretches Y–S"}, {"frequency_cm-1": 265, "symmetry": "Bg", "relative_intensity": null, "raman_active": true, "kinetic_energy": "S 86%", "motion": "stretches Y–S"}, {"frequency_cm-1": 271, "symmetry": "Bu (⊥ b)", "relative_intensity": 0, "raman_active": false, "kinetic_energy": "S 96%", "motion": "stretches Y–S"}, {"frequency_cm-1": 273, "symmetry": "Ag", "relative_intensity": null, "raman_active": true, "kinetic_energy": "S 87%", "motion": "stretches Y–S"}, {"frequency_cm-1": 284, "symmetry": "Ag", "relative_intensity": null, "raman_active": true, "kinetic_energy": "S 79%, Y 20%", "motion": "stretches Y–S"}, {"frequency_cm-1": 287, "symmetry": "Bu (⊥ b)", "relative_intensity": 5, "raman_active": false, "kinetic_energy": "S 86%", "motion": "stretches Bi–S and Y–S"}, {"frequency_cm-1": 295, "symmetry": "Bu (⊥ b)", "relative_intensity": 0, "raman_active": false, "kinetic_energy": "S 79%, Y 21%", "motion": "stretches Y–S"}, {"frequency_cm-1": 296, "symmetry": "Ag", "relative_intensity": null, "raman_active": true, "kinetic_energy": "S 92%", "motion": "stretches Y–S"}, {"frequency_cm-1": 304, "symmetry": "Bu (⊥ b)", "relative_intensity": 20, "raman_active": false, "kinetic_energy": "S 87%", "motion": "stretches Y–S"}, {"frequency_cm-1": 324, "symmetry": "Bu (⊥ b)", "relative_intensity": 9, "raman_active": false, "kinetic_energy": "S 92%", "motion": "stretches Y–S"}, {"frequency_cm-1": 329, "symmetry": "Ag", "relative_intensity": null, "raman_active": true, "kinetic_energy": "S 89%", "motion": "stretches Y–S"}, {"frequency_cm-1": 335, "symmetry": "Ag", "relative_intensity": null, "raman_active": true, "kinetic_energy": "S 91%", "motion": "stretches Y–S"}]}, "ground_state": {"method": "r²SCAN", "program": "dft", "energy_above_hull_meV_per_atom": 24, "magnetic_order": "none"}, "notes_on_the_results": {"notes": ["The Born charges, as means over directions and each element's atoms, are 3.97 for Y, 5.20 for Bi and −2.85 for S. A line's dipole needn't follow from the mean Born charges, since their principal values run from 3.15 to 4.84 for Y, from 3.69 to 6.01 for Bi and from −3.94 to −1.84 for S.", "The lowest vibration at Γ, at 9i cm⁻¹, is too near zero to tell whether the crystal would distort."]}, "run_times": {"this_property": ["r²SCAN DFPT Γ-point phonons, permittivity and Born charges with their ground state (20 atoms, 36 k-points, further k-points of its own for the field's response): 94 s on 16 vCPUs (Intel Xeon).", "r²SCAN DFPT Γ-point phonons with their ground state (20 atoms, 120 k-points): 7 s on one H100 GPU.", "Together these used 25 vCPU-minutes and 7 s of an H100."]}}